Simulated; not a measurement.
{"fragment": "CH3NH2", "formula": "CH5N", "face": "θ-CuAl₂(001)", "about": "Part of a network of reactions for the thermal atomic layer deposition of CuAl2 on itself. The slab was cut from the crystal at rev-vdW-DF2's lattice (a = 6.044, c = 4.870 Å), and is 7.1 Å thick, with its lowest 55% of atoms held and Al outermost. In rev-vdW-DF2 it had the lowest surface energy of 29 endings of 9 low-index faces that aren't polar, each in its smallest cell, at chemical potentials midway between those of the film's equilibria with its two neighbouring solids. In rev-vdW-DF2's tests of this slab with Cl, CO and an adatom, a finer k-mesh than the energies' moved an energy of adsorption by up to 0.07 eV (5.8%), a wider cell (where the site was the same) by 0.02 eV (1.8%), and more held layers by 0.10 eV (8.0%), where the percentages are of those energies' mean size. The film is taken to be this form of the crystal, though it may grow in another, or be amorphous.", "method": "Plane-wave PAW DFT. rev-vdW-DF2 made the structures and vibrations, from starts that learned potentials proposed, and r²SCAN+rVV10, optB88-vdW and RPBE are single points on those structures. optB88-vdW is close kin to rev-vdW-DF2, so their agreement shows little, and RPBE has no dispersion, so it binds large fragments too weakly. A star marks what is adsorbed. Each fragment is alone in its cell on a clean face, where a film that grows is crowded and rough. Energies are electronic, with no zero-point energy unless they say so. The slab is Al64Cu24, with its lowest 48 atoms held, in a cell of 1.46 nm² by 25 Å, with a dipole correction. Its k-mesh is 3×3 for structures and 3×3 for energies, which are extrapolated from a Gaussian smearing of 0.2 eV. Each energy had a search for lower electronic states. rev-vdW-DF2's also tested for a magnet, and the other methods have spin only where it found one. Free molecules and solids were relaxed in rev-vdW-DF2 too, in cells and meshes of their own, and each method has one cutoff for them and the slab. Atoms count as bonded within 1.22 times the sum of their covalent radii plus 0.1 Å, and hollows of different stacking aren't told apart. Wavenumbers are with the slab held still, so by the reduced mass the stretch of a bond to one of its atoms is too low, by up to about half where that atom is much the lighter.", "search": "The learned potential PET-MAD relaxed 40 starts, which were made by docking it at random sites. It then tried 16 changes to the lowest. Another learned potential relaxed 96 more starts. DFT relaxed 3 of the proposed structures.", "known_errors": ["Against 9 binding energies of H, O and small molecules on Ru, Rh and Ir, derived from measurements, the mean absolute error was 0.33 eV (29% of the mean size) in rev-vdW-DF2, 0.49 (43%) in r²SCAN+rVV10, 0.33 (29%) in optB88-vdW and 0.29 (25%) in RPBE. In rev-vdW-DF2, all of them were too strong. RPBE's error is mostly that of NH₃ and two alkanes, which it binds too weakly or not at all. In rev-vdW-DF2, 7 differences between them of over 0.2 eV (0.61 on average) were 25% off, and 100% had the right sign. So rev-vdW-DF2 missed our pass mark (0.2 eV and 25%, with differences under 50% off and 85% right in sign). Trends between faces are barely tested. No measured case had a halogen, a precursor or a large ligand, or was on Mo or a compound.", "A random 75 early fragments were searched again, about three times as hard and from another seed. In rev-vdW-DF2 that found a state over 0.1 eV lower (3% of a mean formation energy) in 6 of them, by at most 0.8 eV. The larger ones among them had had about 50 to 65 starts on PET-MAD, where later ones have 112."], "adsorption_energy_eV": {"reaction": "CH3NH2(g) → CH3NH2*", "rev-vdW-DF2": -1.12, "r²SCAN+rVV10": -1.23, "optB88-vdW": -1.14, "RPBE": -0.64, "range": "0.59 eV, 57% of their mean size (0.11 eV without RPBE)", "signs": "agree"}, "formation_energy_eV": {"reaction": "CH4(g) + NH3(g) → CH3NH2* + H2(g)", "rev-vdW-DF2": -0.09, "r²SCAN+rVV10": -0.08, "optB88-vdW": -0.11, "RPBE": 0.52, "range": "0.63 eV, 315% of their mean size (0.03 eV without RPBE)", "signs": "differ, but only by RPBE's"}, "desorption": {"about": "Whole, by detailed balance with an ideal gas, assuming that every collision sticks with no barrier, on 15 sites a nm². It may react sooner. The adsorbate's atoms vibrate harmonically on a rigid slab, with imaginary modes and those under 50 cm⁻¹ raised to that, which understates the entropy of what is loosely bound.", "°C": [200, 300, 400], "rev-vdW-DF2_zero_point_change_on_adsorbing_eV": 0.08, "free_energy_of_adsorption_at_10_Pa_eV": {"rev-vdW-DF2": [0.13, 0.37, 0.61], "r²SCAN+rVV10": [0.02, 0.26, 0.5], "optB88-vdW": [0.11, 0.35, 0.59], "RPBE": [0.61, 0.86, 1.1]}, "log10_rate_constant_per_s": {"rev-vdW-DF2": [5.5, 7.4, 8.7], "r²SCAN+rVV10": [4.4, 6.4, 7.9], "optB88-vdW": [5.3, 7.2, 8.5], "RPBE": [10.7, 11.6, 12.3], "range": [6.3, 5.2, 4.4], "range_without_RPBE": [1.1, 1.0, 0.8]}}, "in_rev-vdW-DF2": {"bonded": "N to 1 Al", "bonds_to_the_slab_Å": {"N5–Al(s)": [2.07]}, "own_bonds_Å": {"C1–H2": 1.1, "C1–H3": 1.1, "C1–H4": 1.1, "C1–N5": 1.48, "N5–H6": 1.03, "N5–H7": 1.03}, "bader_charge_e": -0.1, "bader_charges_e": {"C1": 0.29, "H2": 0.03, "H3": 0.03, "H4": 0.02, "N5": -1.2, "H6": 0.37, "H7": 0.36}, "work_function_eV": {"clean": 4.06, "with_it": 3.45}, "largest_move_of_a_slab_atom_Å": 0.21, "wavenumbers_cm-1": "58 77 113 192 207 329 582 975 980 1003 1192 1288 1398 1442 1450 1552 2948 3023 3031 3220 3350", "structure_Å": "C1 0.00 0.00 3.06; H2 0.85 -0.69 2.97; H3 0.32 0.99 2.69; H4 -0.31 0.08 4.11; N5 -1.11 -0.49 2.20; H6 -1.46 -1.39 2.54; H7 -1.90 0.17 2.23; Al(s) -0.69 -0.77 0.19"}, "run_times": ["a search for a fragment's poses with the learned potential PET-MAD (95 atoms): 267 s on 16 vCPUs (AMD EPYC).", "relaxations with a learned potential, and not DFT (95 atoms): 16 s on one shared H100.", "rev-vdW-DF2 relaxation of a slab, 4 runs (88 to 95 atoms): 45 to 533 s each on 16 vCPUs (AMD EPYC).", "rev-vdW-DF2 single point on a slab, with a search for lower electronic states, 3 runs (88 to 95 atoms): 29 to 596 s each on 16 vCPUs (AMD EPYC, Intel Xeon).", "r²SCAN+rVV10 single point on a slab, with a search for lower electronic states, 2 runs (88 to 95 atoms): 112 to 166 s each on 16 vCPUs (AMD EPYC).", "optB88-vdW single point on a slab, with a search for lower electronic states, 2 runs (88 to 95 atoms): 32 to 66 s each on 16 vCPUs (AMD EPYC).", "RPBE single point on a slab, with a search for lower electronic states, 2 runs (88 to 95 atoms): 34 to 49 s each on 16 vCPUs (AMD EPYC).", "rev-vdW-DF2 force constants of an adsorbate by finite differences in the DFT code, 2 runs (95 atoms): 523 to 743 s each on 16 vCPUs (AMD EPYC)."]}